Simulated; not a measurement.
{"formula": "Sr2ScPuO6", "space_group": "P2_1/c", "property": "refractive index and optical absorption", "method": {"name": "r²SCAN by independent particles, moved to HSE06's gap, without excitons, local fields, phonons or spin–orbit coupling", "program": "dft", "known_error": "We have no test on magnets, and in our tests on 54 other crystals with direct gaps over 1.2 eV, it missed the refractive index measured below the gap by 3% on average."}, "notes": ["Spin–orbit coupling, which is left out, splits a partly filled f shell, and may change the gap and this spectrum markedly.", "The onsets share the error of HSE06's gap. We have no test on such magnets, and in our tests on four magnetic dioxides of actinides HSE06 missed the measured gap by 0.3 eV on average.", "Coordinates of k are in the reciprocal axes of the conventional cell.", "The remaining notes are on the crystal's structure and ground state.", "A partly filled 5f shell has several states in r²SCAN, and a calculation can end in one that is up to 0.1 eV per atom above the lowest, with another gap and another ranking of the magnetic orders.", "r²SCAN puts the filled 5f levels of plutonium too high and the empty ones too low, so the real gap may be much wider than r²SCAN's, as it was by 1.5 to 2 eV in our tests of three dioxides.", "r²SCAN can choose the wrong magnetic order, or give one to a crystal that really has none."], "caution": "Some of these results are doubtful; see the notes after them.", "values": {"refractive_index_at_long_wavelengths": 2.03, "electronic_permittivity": 4.13, "refractive_index_at_589_nm": 2.09, "refractive_index_at_589_nm_by_polarisation": {"nearly perpendicular to the ab plane": 2.08, "along b": 2.08, "at 7° from a": 2.1}, "birefringence_at_long_wavelengths": 0.018, "birefringence_at_589_nm": 0.021, "abbe_number": 24, "onset_of_direct_absorption_at_1_per_μm_eV": 2.94, "onset_above_band_gap_eV": 0.09, "onset_of_direct_absorption_at_10_per_μm_eV": 4.86, "direct_absorption_at_589_nm_per_μm": 0, "efficiency_of_an_ideal_solar_cell_0.5_μm_thick_by_direct_absorption_percent": 3.2}, "structure": {"cell": {"a": 5.83, "b": 5.885, "c": 10.096, "beta": 125.08}, "sites": [["Sr", "4e", 0.2406, 0.0363, 0.7493], ["Sc", "2a", 0, 0, 0], ["Pu", "2d", 0.5, 0, 0.5], ["O", "4e", 0.1683, 0.2131, 0.457], ["O", "4e", 0.2424, 0.7115, 0.456], ["O", "4e", 0.3302, 0.0227, 0.2485]], "relaxed_in": "r²SCAN", "starting_structure": "a calculated one from the Alexandria database"}, "ground_state": {"method": "r²SCAN", "program": "dft", "energy_above_hull_meV_per_atom": 0, "magnetic_order": "ferromagnetic", "kind_of_order_is_decided_in_this_method": false}, "notes_on_the_results": {"notes": ["Every transition is moved up by 1.58 eV, which makes the least direct gap 2.84 eV, as in HSE06. That is also its band gap.", "The transition across r²SCAN's least direct gap, at the zone-boundary point k = (0.5, 0, 0), is forbidden or nearly so: its Kane energy 2|p|²/m is under 0.01 eV. No transition at that point up to 3.0 eV higher has a mean Kane energy of 1 eV.", "Some polarisation reaches 1 per μm at 2.91 eV, but from 3.18 to 3.50 eV none does, and only at 3.59 eV do they all. The first polarisation lies at 21° from a and the last at 47° from c, 81° apart. In between, the strongest absorption falls back to 0.01 per μm, at 3.36 eV.", "Up to 10 eV, the mean ε₂, smoothed by 0.1 eV, has peaks of 0.75 at 3.9 eV, 1.8 at 5.1 eV, 5.1 at 6.2 eV and 5.0 at 8.3 eV.", "Sunlight (AM1.5G) offers 2.8 mA/cm² above the band gap of 2.84 eV, of which a film 500 nm thick on a mirror, with no reflection at its front, absorbs 1.4. With only the radiative loss of a perfect absorber with that gap, a film's efficiency would be 3.2%. That is as uncertain as the absorption near the edge.", "The shift exceeds the gap that it corrects, so the strength of the absorption near the edge is uncertain. Where that absorption is strong, the index is uncertain too, even at long wavelengths. In a magnet one shift for all transitions is crude, and those within an ion's own shell, which colour many such crystals, are missing. With Pu, spin–orbit coupling could lower the edge by anything from almost nothing to about 1.2 eV, and no value from this spectrum is corrected for that. If p, d or f levels of Pu form a band edge, spin–orbit coupling mixes them, which can brighten a weak or forbidden transition, though not one that parity forbids, and can shrink the spread between polarisations. r²SCAN misplaces the f levels of Pu, so the transitions from or to them are unreliable.", "A weaker band lies below the main absorption, and the onset at 1 per μm may be either's.", "The remaining notes are on the crystal's structure and ground state.", "The ground state's moments on plutonium are the spins alone, without the orbital moments that spin–orbit coupling brings. The real moments on plutonium, and their order, may be quite different, or they may vanish.", "The magnetic order is undecided, since the lowest states are too close to rank with confidence.", "The gap depends on the order: in r²SCAN and on the same k-points, another state, with opposed spins and no net moment, has a gap that is 0.07 eV wider."]}, "run_times": {"this_property": ["HSE06 single point with band energies, 2 runs (20 atoms, 24 k-points, bands at 8 k-points, spin-polarised): 22 to 53 min each on 16 vCPUs (Intel Xeon).", "PBEsol+U single point, 2 runs (20 atoms, 8 k-points, spin-polarised): 18 to 26 s each on 4 vCPUs (Intel Xeon).", "PBEsol+U search for the lowest filling of the orbitals (20 atoms, 8 k-points, spin-polarised, light settings): 1.9 min on 4 vCPUs (Intel Xeon).", "r²SCAN single point with independent-particle optics, with its SCF unconverged (20 atoms, 160 k-points, 115 empty bands, spin-polarised): 2.1 min on 16 vCPUs (AMD EPYC).", "r²SCAN single point with independent-particle optics (20 atoms, 160 k-points, 115 empty bands, k·p interpolation between the k-points, spin-polarised): 7.5 min on 32 vCPUs (AMD EPYC).", "r²SCAN single point with independent-particle optics (20 atoms, 160 k-points, 1 k-point for the optics, 80 empty bands, spin-polarised): 11 min on 16 vCPUs (Intel Xeon).", "Together these used 28 vCPU-hours."]}}